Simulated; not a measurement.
{"formula": "Bi4Po3S3", "space_group": "R3m", "property": "band gap", "method": {"name": "HSE06, without phonons or spin–orbit coupling, but for the values that name the coupling", "program": "our DFT code", "known_error": "In our tests on 56 compounds of Tl, Pb or Bi, HSE06 without spin–orbit coupling missed the measured gap by 0.5 eV on average, and was usually too wide."}, "notes": ["HSE06's band edges were sought on its k-mesh, at points where the ground state's bands lie at or near their edges, and where its own levels pointed to a narrower gap. So a place that symmetry doesn't fix is usually taken from those bands, and is only rough.", "The change that spin–orbit coupling makes to the gap is from HSE06 made self-consistent with it.", "In our tests on 16 gaps under 4 eV, HSE06 with the coupling was 0.2 eV narrower than measured on average, and it can be 1 eV narrower in an ionic crystal.", "Coordinates of k are in the reciprocal axes of the conventional cell.", "The remaining notes are on the crystal's structure and ground state.", "Nearly all the compounds of Po from which the hull is built are copies of like elements' compounds, so a missing competing phase is likelier than usual."], "caution": "Some of these results are doubtful; see the notes after them.", "structure": {"cell": {"a": 4.245, "c": 59.663}, "sites": [["Bi", "3a", 0, 0, 0], ["Bi", "3a", 0, 0, 0.1011], ["Bi", "3a", 0, 0, 0.493], ["Bi", "3a", 0, 0, 0.6085], ["Po", "3a", 0, 0, 0.1913], ["Po", "3a", 0, 0, 0.698], ["Po", "3a", 0, 0, 0.9099], ["S", "3a", 0, 0, 0.3033], ["S", "3a", 0, 0, 0.4123], ["S", "3a", 0, 0, 0.7965]], "relaxed_in": "r²SCAN+rVV10", "starting_structure": "a guess, made by putting other elements into another crystal's structure, with its cell estimated from like compounds, by learned potentials and a fit to DFT's volumes"}, "values": {"band_gap_eV": 0.46, "gap_type": "indirect", "valence_top_at": "near k = (0.06, 0.01, 0.83)", "conduction_bottom_at": "Γ", "least_direct_gap_eV": 0.53, "least_direct_gap_at": "Γ", "band_gap_with_spin_orbit_eV": 0.0}, "ground_state": {"method": "r²SCAN+rVV10", "program": "our DFT code", "energy_above_hull_meV_per_atom": 15, "band_gap_eV": 0.32, "band_gap_with_spin_orbit_eV": 0.0, "magnetic_order": "none"}, "repeats": [{"of": "relaxation and ground state", "report": ["VASP relaxed Bi₄Po₃S₃ again in r²SCAN+rVV10, from our DFT code's structure but with its own starting spins, with VASP's own PAW files and energies of the elements. Our DFT code's values are in brackets.", "It has space group R3m, with a = 4.248 Å (4.245 Å), c = 59.571 Å (59.663 Å), and no atom shifted by more than 0.012 Å within the cell.", "Formation energy: −0.298 eV per atom (−0.296).", "Volume: 31.03 Å³ per atom (31.04).", "Gap in HSE06: 0.46 eV (0.46).", "Gap in r²SCAN+rVV10: 0.31 eV (0.32).", "For the gap, VASP ran HSE06 on a coarse k-mesh. Its gap is corrected by the change in our DFT code's from that mesh to the ground state's, which is −0.01 eV."], "run_times": {"this_calculation": ["The learned potential PET-OMat, finite-difference Hessian to precondition DFT's relaxation, 2 runs (10 atoms): 10 to 12 s each on 4 vCPUs (AMD EPYC).", "Our DFT code, HSE06 single point with band energies (10 atoms, 16 k-points, bands at 2 k-points): 56 s on 16 vCPUs (Intel Xeon)."]}}], "notes_on_the_results": {"notes": ["At their nearest, the two edges' k-points lie 0.13 Å⁻¹ apart.", "With the coupling, any gap is under 0.05 eV.", "The remaining notes are on the crystal's structure and ground state.", "Spin–orbit coupling takes the ground state's density of states at the Fermi level from 0.00 to 0.05 per eV per atom."]}, "run_times": {"this_property": ["Our DFT code, HSE06 single point with band energies, 2 runs (10 atoms, bands at 4 k-points): 65 s (25 k-points) and 89 s (49 k-points) on 16 vCPUs (Intel Xeon).", "Our DFT code, HSE06+SOC single point with band energies (10 atoms, 49 k-points, bands at 2 k-points): 3.9 min on 32 vCPUs (AMD EPYC).", "Together these used 2.8 vCPU-hours."]}}